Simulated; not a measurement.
{"formula": "(NH4)2CrCl6", "space_group": "Fm-3m", "property": "magnetic ground state among collinear orders", "method": {"name": "r²SCAN+U+rVV10 (U = 1 eV on Cr)", "program": "dft", "known_error": "On oxides and halides with a U in our tests, it told rightly whether a magnet has a net moment or is an antiferromagnet in 158 of 184, missed measured ordered moments by 0.3 μB on average, and gave an order to 10 of 11 that really have none. Its competing phases and elements may have used any of our builds. Put on one zero, their energies agreed within 0.13 meV per atom in nine of ten, but about one magnetic run in fifty ended in another state."}, "notes": ["The moments are spins alone, and a site's is that within a sphere whose radius is about 0.4 of its atom's shortest bond.", "In our tests on five chlorides and bromides, the gap in r²SCAN with a U was up to 1.5 eV too narrow."], "caution": "Some of these results are doubtful; see the notes after them.", "structure": {"cell": {"a": 9.66}, "sites": [["N", "8c", 0.25, 0.25, 0.25], ["H", "32f", 0.3112, 0.3112, 0.3112], ["Cr", "4a", 0, 0, 0], ["Cl", "24e", 0.2379, 0, 0]], "relaxed_in": "r²SCAN+U+rVV10 (U = 1 eV on Cr)", "starting_structure": "a calculated one, made by putting other elements into a structure from the Materials Project or the Crystallography Open Database and relaxing it with the learned potential PET-OMat"}, "values": {"magnetic_order": "ferromagnetic", "kind_of_order_is_decided_in_this_method": false, "net_moment_μB_per_formula_unit": 2.0, "magnetisation_T": 0.1, "site_moments_μB": {"Cr": 2.07, "Cl": -0.04}, "list_of_orders": [{"order": "parallel spins", "energy_meV_per_magnetic_atom": 0}, {"order": "spins opposed in half of the Cr–Cr pairs at 6.83 Å", "energy_meV_per_magnetic_atom": 2.7}, {"order": "spins opposed in 2/3 of the Cr–Cr pairs at 6.83 Å", "energy_meV_per_magnetic_atom": 3.7}, {"order": "no moments", "energy_meV_per_magnetic_atom": 1903}]}, "ground_state": {"method": "r²SCAN+U+rVV10", "program": "dft", "energy_above_hull_meV_per_atom": 31}, "notes_on_the_results": {"notes": ["By their coarse meshes of k-points, the list's energies can be several meV off.", "The magnetic order is undecided, since the lowest states are too close to rank with confidence. One of them has opposed spins and no net moment, and the values are for another.", "This is the lowest state found from seven collinear starts. The list's distances and energies, per Cr, are from rougher runs with fewer k-points, on the structure relaxed from parallel spins. With the full k-points, and relaxed only where that promised a gain, the best other state lies 2.7 meV per Cr higher.", "The Cr ions lie on a symmetry axis and, by a rough count from the net moment, may have their d level partly filled, and no run started from a Jahn–Teller distortion that alternates from ion to ion. So r²SCAN+U+rVV10 could have missed a gap that needs such a distortion, or an order of the orbitals or charges.", "The electrons with a U may settle in several states, and this is the lowest that a search found in this cell. The orbitals with a U have less symmetry than the starting structure, and the atoms were free to follow. A run that starts from free atoms' orbitals, with high parallel spins, ends instead in another metallic state. That lies 7 meV per atom above the lowest state that a search of the orbitals finds, with both on a starting guess that a learned potential had relaxed and DFT hadn't."]}}